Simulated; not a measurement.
{"formula": "Sb5O7I", "space_group": "P2_1/c", "property": "relaxed structure and ground state", "method": {"name": "r²SCAN", "program": "VASP 6.6.1", "in_general": "The crystal is relaxed with density functional theory in VASP, a plane-wave PAW code, using r²SCAN, a meta-GGA functional, with spin. DFT starts from a learned potential's guess (PET-MAD or PET-OMat) where that lies near the starting structure, and from the starting structure too where the guess goes far. A few collinear magnetic orders are tried wherever a moment survives, and the relaxation keeps the starting symmetry unless such an order lowers it. All this is at 0 K, for perfectly ordered crystals, without zero-point energy, spin–orbit coupling, a Hubbard U or long-range dispersion forces. VASP gives the energies, forces and stresses, and our own optimiser moves the atoms and the cell, with the stress corrected for the finite cutoff.", "caveats": ["Spin–orbit coupling, which is left out, may narrow this gap. In our tests on 207 iodides, pooled over methods from PBE and r²SCAN to hybrids and G₀W₀, it took 0.2 eV off the gap in the median, and up to 0.5."]}, "values": {"volume_Å3_per_atom": 20.0, "density_g_per_cm3": 5.41, "formation_energy_eV_per_atom": -1.304, "cohesive_energy_eV_per_atom": 3.88, "band_gap_eV": 3.02, "least_direct_gap_eV": 3.05, "magnetic_order": "none"}, "structure": {"cell": {"a": 6.866, "b": 12.939, "c": 13.671, "beta": 121.11}, "sites": [["Sb", "4e", 0.0447, 0.2356, 0.0955], ["Sb", "4e", 0.3282, 0.2422, 0.4353], ["Sb", "4e", 0.325, 0.5567, 0.0792], ["Sb", "4e", 0.3322, 0.553, 0.5741], ["Sb", "4e", 0.3486, 0.7431, 0.2591], ["O", "4e", 0.0231, 0.6141, 0.5031], ["O", "4e", 0.0992, 0.672, 0.0389], ["O", "4e", 0.3385, 0.2499, 0.5875], ["O", "4e", 0.4031, 0.6665, 0.4965], ["O", "4e", 0.4569, 0.6363, 0.7145], ["O", "4e", 0.4746, 0.6208, 0.0035], ["O", "4e", 0.4845, 0.1413, 0.2798], ["I", "4e", 0.0365, 0.0052, 0.7427]], "relaxed_in": "r²SCAN", "starting_structure": "a measured one from the Crystallography Open Database", "before_relaxation": {"space_group": "P2_1/c", "cell": {"a": 6.772, "b": 12.726, "c": 13.392, "beta": 120.1}, "sites": [["Sb", "4e", 0.0404, 0.2379, 0.0939], ["Sb", "4e", 0.3243, 0.2419, 0.4316], ["Sb", "4e", 0.3278, 0.5523, 0.0819], ["Sb", "4e", 0.3326, 0.5504, 0.5758], ["Sb", "4e", 0.3494, 0.7447, 0.2619], ["O", "4e", 0.0258, 0.6164, 0.5074], ["O", "4e", 0.0916, 0.6661, 0.0389], ["O", "4e", 0.3351, 0.2486, 0.5853], ["O", "4e", 0.4076, 0.6659, 0.4989], ["O", "4e", 0.4617, 0.6346, 0.7175], ["O", "4e", 0.4736, 0.62, 0.0048], ["O", "4e", 0.4847, 0.141, 0.2787], ["I", "4e", 0.0305, 0.0048, 0.746]]}}, "measured": ["Measured at an unlisted temperature: a = 6.772 Å, b = 12.726 Å, c = 13.392 Å and β = 120.10° (Krämer, Acta Crystallographica B 31, 234, 1975; COD 2106366). The relaxed volume is 4.1% larger. In the measured cell, the relaxed fractional coordinates put every atom within 0.10 Å of its measured place."], "notes_on_the_results": {"notes": ["Relaxed Sb₅O₇I: space group P2_1/c, 52 atoms in the primitive cell, 20.00 Å³ per atom, 5.41 g/cm³", "Neighbours: Sb1 and Sb5 have 4 O (3 at 1.96 to 2.09 and 1 at 2.74 to 2.80 Å) [SbO₃ trigonal pyramid; more O from 3.01 Å]. Sb2, Sb3 and Sb4 have 3 O at 1.96 to 2.05 Å [SbO₃ trigonal pyramid]. O1, O5, O6 and O7 have 2 Sb at 1.96 to 2.00 Å (116 to 134° apart). O2 and O4 have 3 Sb (2 at 1.97 to 2.01 and 1 at 2.74 to 2.80 Å, the nearest two 128 to 130° apart). O3 has 3 Sb (1 at 2.05, 1 at 2.08 and 1 at 2.09 Å). I has 4 O at 3.63 to 3.80 Å. The shortest Sb–Sb distance is 3.38 Å.", "The strongest bonds, judged by their lengths, form layers and single I atoms, and the shortest contact between those is O–O at 2.97 Å. That joins two of one kind of part, and not parts of different kinds.", "Formation energy: −1.304 eV per atom, from rhombohedral Sb (space group R-3m), O₂ molecules and solid I₂ (space group Cmce).", "Magnetism: no moments survive from a start with parallel spins.", "Band gap (r²SCAN): 3.02 eV, indirect, from Γ to the zone-boundary point k = (0.5, 0, −1). The least direct gap is 3.05 eV, at Γ. Spin–orbit coupling, which is left out, may narrow this gap. In our tests on 207 iodides, pooled over methods from PBE and r²SCAN to hybrids and G₀W₀, it took 0.2 eV off the gap in the median, and up to 0.5. Here k is in the reciprocal axes of the conventional cell."]}, "run_times": {"this_calculation": ["The learned potential PET-MAD, first guess at the structure, which DFT may not use (52 atoms): 21 s on 4 vCPUs (AMD EPYC).", "VASP, r²SCAN single point (52 atoms, 6 k-points, spin-polarised, light settings): 24 min on 16 vCPUs (AMD EPYC).", "The learned potential PET-OMat, finite-difference Hessian to precondition DFT's relaxation, 2 runs (52 atoms): 20 to 22 s each on 4 vCPUs (AMD EPYC).", "VASP, r²SCAN relaxation (52 atoms, 6 k-points, 8 steps): 1.7 h on 16 vCPUs (AMD EPYC).", "VASP, r²SCAN relaxation (52 atoms, 24 k-points, 5 steps): 69 min on 32 vCPUs (Intel Xeon).", "VASP, r²SCAN single point with band energies (52 atoms, 8 k-points, bands at 77 k-points): 4.0 h on 16 vCPUs (AMD EPYC).", "Together these used 135 vCPU-hours."]}}